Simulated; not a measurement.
{"formula": "HfNi5B2", "space_group": "Immm", "property": "optical response and colour of a metal", "method": {"name": "r²SCAN", "program": "dft", "known_error": "In our tests on 21 metals, its reflectance near 633 nm missed the measured one by 4 percentage points in the median, but by 19 to 28 in copper, TiN and AuAl₂, and in an earlier test by 38 in VN."}, "notes": ["The spectrum is that of independent particles, without local fields or spin–orbit coupling. The free electrons' damping isn't calculated, but taken as 0.1 eV. The transitions between bands are smeared by 0.1 eV, and their lifetimes, which would smooth peaks and dips, are left out.", "A reflectance is a flat surface's at normal incidence, and the colour is that of its mirror reflection in daylight. They and ε are means over polarisations. The film is free-standing and has that mean ε, and the sunlight is AM1.5G. The sphere is far smaller than the wavelength, and a value for a range is a mean over photon energy.", "The lowest plasmon is taken as the first energy at which ε₁ rises through zero with an ε₂ under 2, or under 5 if that zero is sharp. The strongest peak of energy loss can lie far higher. Over 8 eV ε₁ often grazes zero, so the plasmon can be many eV wide, and another zero could have counted. Its energy hasn't been tested against measurement."], "structure": {"cell": {"a": 3.365, "b": 6.094, "c": 8.053}, "sites": [["Hf", "2a", 0, 0, 0], ["Ni", "2d", 0.5, 0, 0.5], ["Ni", "8l", 0, 0.1934, 0.3453], ["B", "4j", 0.5, 0, 0.2498]], "relaxed_in": "r²SCAN", "starting_structure": "a calculated one from the Alexandria database"}, "values": {"unscreened_plasma_energy_of_free_electrons_eV": 4.14, "least_unscreened_plasma_energy_over_polarisations_eV": 3.17, "polarisation_of_plasmon_and_onset": "along b", "lowest_plasmon_eV": 20.15, "interband_onset_eV": null, "reflectance_percent": {"450 nm": 58, "550 nm": 63, "633 nm": 63, "650 nm": 64}, "permittivity_at_633_nm": {"ε1": -7.8, "ε2": 25}, "interband_ε2": {"0.5 eV": 63, "0.75 eV": 61, "1 eV": 63, "1.25 eV": 41, "1.5 eV": 35, "2 eV": 24, "3 eV": 12, "5 eV": 7.2}, "plasmonic_quality_−ε1/ε2_at_633_nm": 0.31, "colour_CIELAB": {"L*": 83, "a*": -1, "b*": 3, "C*": 3}, "sunlight_absorbed_by_an_opaque_piece_percent": 35, "daylight_through_a_10_nm_film_percent": 19, "width_of_hyperbolic_range_eV": 0.0, "absorption_of_a_small_sphere_in_water_um2_per_um3": {"400 to 700 nm": 15, "700 to 1350 nm": 3.7}, "mean_interband_ε2_from_800_to_2500_nm": 53}, "ground_state": {"method": "r²SCAN", "program": "dft", "energy_above_hull_meV_per_atom": 44, "magnetic_order": "none"}, "notes_on_the_results": {"notes": ["The free electrons' plasma energy is 4.14 eV (4.1 along a, 4.9 along b and 3.2 along c). The plasmon is given for light polarised along b, where the crystal conducts best. That polarisation's ε₁ first rises through zero at 0.69 eV, but with an ε₂ of 70 that is too damped to count as a plasmon. The lowest zero that is sharp, or has little loss, is the plasmon at 20.15 eV.", "Up to 8 eV, the mean ε₂ of the transitions between bands has a local peak of 68 at 0.9 eV. For light polarised along b, the ε₂ of the transitions between bands is already over 1 at 0.3 eV, the lowest energy that is looked at, so no onset is given. A clear window, in which it stays under 1 just above the plasmon, is looked for only where the plasmon lies under 5 eV.", "At 633 nm, depending on the polarisation, it reflects 59% along a, 67% along b and 65% along c, a contrast of 9 points by the unrounded values.", "The absorption of a small sphere of it in water has no strong, clear peak between 0.5 and 5 eV, but rises to 64 μm² per μm³ by 5 eV. The sphere's plasmon needs ε₁ near −3.5 and a small ε₂.", "From 6.11 eV to 6.66 eV, ε₁ is negative for one polarisation and positive for another, and that is the widest of several such stretches. But to count as hyperbolic it has to be larger in size than ε₂ in both, and no such range is 0.05 eV wide. Within that stretch it comes nearest at 6.41 eV, where ε is −0.39 + 5.6i along a, −0.22 + 6.1i along b and 0.41 + 6.0i along c."]}, "run_times": {"this_property": ["r²SCAN single point with independent-particle optics (8 atoms, 864 k-points, 432-point k-mesh for the optics, 121 bands, k·p interpolation between the k-points): 1.8 min on 4 vCPUs (AMD EPYC)."]}}